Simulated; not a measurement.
{"material": "amorphous SiO₂/largely crystalline HfO₂ with an oxide layer of 50% Al and 50% Mg", "family": "dipole layers between amorphous silica and largely crystalline hafnia", "design": {"dopant": "Al", "codopant": "Mg", "share": 50}, "added_cations_1e14_per_cm2": {"Al": 3.63, "Mg": 3.63}, "method": "Learned potentials made this structure. NEP89 quenched the two films, and PET-MAD relaxed them, and then, with every mass set to 25 u, melted the middle of the stack at 5000 K, held it at 3200 K for 4.5 ps, cooled it to 1400 K in 9 ps and then to 100 K, and relaxed it. r²SCAN at 500 eV (PAW, Γ point, dipole correction) then relaxed it for up to 12 steps, towards 0.12 eV/Å. Atoms tagged 0 stayed where the potentials put them, and those tagged 2 moved as one body. The undoped stacks' and crystalline oxides' values were calculated beforehand in the DFT code, with the same PAW files. A threshold shift is the vacuum step of a blank, which is the same stack with a layer of HfO₂, less this stack's.", "check_against_measurements": "This method missed its check: for six elements, differences between mean shifts were 0.32 V off, where 0.25 was allowed and predicting no change gives 0.44. That supports a large change's direction, and not its size. The other quantities are unchecked. Measured with Al alone, in other stacks: +40 mV for each 10¹⁴/cm² (Suarez-Segovia et al., IEEE Electron Device Letters), and +0.12 V for 0.56 nm of its oxide (Zheng et al., IEEE Transactions on Electron Devices, 2022).", "limits": "There is no silicon channel, gate metal or fixed charge, and the layer was put at the interface by hand. The potentials have no explicit long-range electrostatics. PET-MAD's energies favour large dipoles more than r²SCAN's do, so it probably exaggerates differences between layers. The slab's free faces can set its gap. The melt's height is fixed by an assumed volume for each oxide, which the added thickness mostly repeats.", "note": "This is one small glass. Its step scatters from glass to glass by 0.6 to 1.2 V, depending on the layer, so only the mean of many is a prediction. A state's shares are as the DFT code divides it among the atoms, and another division would give other shares.", "zero_of_the_shifts": "The blank only adds HfO₂ to HfO₂, which should shift nothing, yet its vacuum step lies 0.26 ± 0.05 V from that of the stack with no layer, for an unknown cause. So the zero of these shifts is unsure by about that much, and those from the blank were mostly more negative than the measured ones.", "threshold_shift_of_all_cells_V": {"mean": -0.264, "standard_error": 0.083, "cells": 128, "mean_from_the_stack_with_no_layer": 0.0}, "r2SCAN": {"vacuum_step_hafnia_less_silica_eV": -1.76, "slab_gap_eV": 4.051, "highest_filled_state_shares": {"Si": 0.03, "O": 0.95, "Hf": 0.0, "Al": 0.01, "Mg": 0.01}, "lowest_empty_state_shares": {"Si": 0.0, "O": 0.39, "Hf": 0.6, "Al": 0.0, "Mg": 0.0}, "threshold_shift_V": 0.066, "largest_force_left_eV_per_angstrom": 0.112, "dopants": {"Al": {"effective_coordination_number": 4.1, "oxygen_bond_angstrom": 1.786, "share_of_its_oxygens_on_Si": 0.75, "share_of_its_oxygens_on_Hf": 0.25}, "Mg": {"effective_coordination_number": 3.73, "oxygen_bond_angstrom": 1.995, "share_of_its_oxygens_on_Si": 0.93, "share_of_its_oxygens_on_Hf": 0.07}}, "Si_O_Si_bridges": 36, "oxygens_on_one_Si": 24, "O_O_bonds": 0}, "structure_from_the_learned_potentials": {"cell_angstrom": [10.5, 10.5, 28.0], "elements": "Si O O O O O Si O O O O O Si Si O Si O O O Si O O O Si O Si Si Si O O Si Si O Si Si Si O O O Si Si O Si O O Si O O O O O Si O Si O O O O Si O Si O Si O O O O O O O O O O O O O O O Hf Hf O O O O O Hf Hf Hf Hf O O O O O O O Hf O Hf Hf O Hf O Hf Hf O O O O O Hf O O O O O O Hf O O O Hf O O Hf Hf O Hf O O Hf O Hf Hf O Hf O O O O O O Hf Hf Al Mg Mg O Al Mg O O O O Al O O O O Mg O Al", "tags": "110111110011111110000100100001110110001000001000001010101010001011100111111222121221212111212211212222212221112112122112121111122212212211122211111111111111111111", "positions_angstrom": [[0.341, 0.954, 11.292], [9.559, 6.92, 16.905], [5.498, 1.942, 7.635], [7.363, 9.822, 11.294], [8.876, 3.407, 13.862], [2.765, 6.56, 10.55], [2.053, 6.081, 9.183], [0.886, 3.422, 14.564], [8.62, 5.064, 6.535], [3.021, 6.167, 7.841], [4.288, 2.037, 12.192], [7.344, 7.049, 11.264], [6.611, 8.543, 10.837], [7.894, 3.841, 12.716], [4.351, 5.031, 12.65], [9.013, 10.236, 15.284], [10.024, 6.694, 11.02], [2.45, 4.68, 5.632], [6.457, 4.384, 7.864], [3.416, 8.642, 6.096], [3.221, 0.674, 7.275], [8.272, 5.876, 9.089], [1.993, 8.897, 6.892], [6.089, 3.212, 6.812], [9.91, 1.37, 12.572], [8.752, 9.887, 7.157], [2.376, 6.126, 6.326], [6.188, 8.374, 7.647], [5.011, 3.895, 5.809], [3.783, 1.572, 9.713], [10.462, 7.469, 15.592], [3.342, 1.208, 11.228], [9.232, 0.253, 5.857], [8.574, 6.133, 10.657], [1.283, 4.952, 14.393], [0.744, 7.982, 7.418], [3.233, 3.182, 7.627], [9.786, 8.64, 7.329], [1.086, 7.494, 8.937], [7.53, 5.58, 7.651], [8.826, 3.444, 6.436], [0.48, 1.343, 7.475], [0.002, 1.269, 5.915], [3.533, 9.895, 5.065], [1.186, 4.798, 9.478], [3.462, 3.5, 6.028], [7.404, 2.807, 5.965], [4.726, 8.61, 7.029], [8.807, 0.345, 8.476], [3.287, 2.171, 5.121], [6.441, 8.489, 15.955], [3.953, 1.818, 8.176], [0.39, 9.915, 10.982], [2.821, 0.724, 5.668], [1.812, 1.632, 11.539], [9.991, 2.781, 5.508], [6.966, 2.597, 12.165], [9.069, 2.975, 7.978], [4.958, 7.94, 15.752], [6.768, 6.92, 7.229], [9.789, 1.638, 8.535], [0.836, 6.633, 6.488], [4.003, 9.039, 12.453], [7.237, 9.408, 6.983], [5.278, 8.172, 11.781], [10.237, 1.876, 10.054], [3.453, 10.08, 11.331], [3.229, 7.18, 5.415], [1.272, 0.677, 5.154], [8.696, 4.653, 11.469], [4.59, 9.929, 13.644], [6.192, 8.472, 9.269], [3.853, 5.438, 19.228], [1.582, 5.225, 12.775], [1.611, 6.828, 18.403], [10.106, 5.402, 22.885], [2.048, 5.408, 22.925], [7.616, 3.659, 21.117], [4.846, 4.763, 15.195], [0.9, 0.152, 22.505], [9.004, 3.781, 17.2], [10.143, 3.651, 20.928], [2.05, 8.901, 22.925], [9.312, 5.448, 19.203], [4.85, 5.414, 22.866], [2.45, 2.059, 17.412], [3.481, 8.906, 21.39], [2.717, 5.446, 17.526], [2.524, 8.76, 17.55], [3.759, 8.591, 19.211], [4.852, 1.913, 22.868], [1.415, 7.944, 16.04], [10.142, 7.153, 20.929], [4.891, 7.158, 20.908], [4.135, 3.863, 17.04], [6.177, 1.915, 19.021], [8.734, 5.409, 21.413], [2.957, 0.18, 17.922], [8.733, 1.909, 21.412], [0.901, 7.154, 22.507], [7.619, 7.161, 21.117], [6.141, 0.162, 22.5], [4.85, 8.911, 22.864], [4.553, 0.928, 15.001], [0.902, 3.653, 22.507], [2.362, 0.154, 21.107], [4.89, 3.657, 20.912], [10.123, 0.91, 15.311], [7.794, 0.134, 14.352], [8.895, 8.889, 19.318], [6.143, 3.66, 22.5], [6.118, 9.24, 18.647], [5.1, 2.927, 14.443], [7.29, 5.411, 22.929], [3.594, 2.182, 19.183], [2.365, 3.657, 21.11], [10.106, 8.91, 22.884], [9.798, 0.151, 18.687], [6.432, 5.16, 18.825], [2.052, 1.903, 22.924], [8.947, 1.884, 19.338], [6.143, 7.161, 22.497], [0.705, 9.219, 18.398], [6.538, 5.044, 16.057], [5.414, 7.158, 18.91], [7.917, 5.427, 17.387], [2.816, 1.542, 15.55], [3.482, 1.906, 21.393], [7.293, 1.913, 22.934], [7.615, 0.163, 21.118], [5.212, 3.569, 18.867], [7.29, 8.912, 22.93], [3.481, 5.408, 21.392], [4.949, 0.371, 18.667], [2.362, 7.156, 21.105], [8.733, 8.912, 21.411], [2.644, 5.229, 15.346], [3.872, 9.114, 15.983], [4.383, 6.918, 17.065], [4.889, 0.159, 20.911], [10.11, 1.903, 22.881], [10.141, 0.15, 20.925], [10.22, 7.349, 18.833], [10.118, 3.434, 18.71], [3.015, 6.132, 12.229], [5.884, 6.5, 12.789], [7.861, 0.714, 12.51], [5.323, 0.88, 16.763], [10.147, 2.241, 14.175], [0.361, 4.805, 11.212], [6.678, 4.793, 13.202], [8.61, 10.066, 16.968], [9.62, 8.71, 14.948], [0.142, 6.087, 14.729], [5.32, 3.353, 12.689], [0.612, 1.608, 18.087], [1.483, 3.963, 17.919], [2.948, 7.843, 12.755], [4.976, 6.834, 14.55], [0.851, 8.13, 10.852], [7.3, 7.252, 18.073], [7.326, 8.886, 17.414]]}, "structure_after_r2SCAN": {"cell_angstrom": [10.5, 10.5, 28.0], "elements": "Si O O O O O Si O O O O O Si Si O Si O O O Si O O O Si O Si Si Si O O Si Si O Si Si Si O O O Si Si O Si O O Si O O O O O Si O Si O O O O Si O Si O Si O O O O O O O O O O O O O O O Hf Hf O O O O O Hf Hf Hf Hf O O O O O O O Hf O Hf Hf O Hf O Hf Hf O O O O O Hf O O O O O O Hf O O O Hf O O Hf Hf O Hf O O Hf O Hf Hf O Hf O O O O O O Hf Hf Al Mg Mg O Al Mg O O O O Al O O O O Mg O Al", "tags": "110111110011111110000100100001110110001000001000001010101010001011100111111222121221212111212211212222212221112112122112121111122212212211122211111111111111111111", "positions_angstrom": [[0.36, 0.98, 11.284], [9.58, 7.018, 16.812], [5.498, 1.942, 7.635], [7.358, 9.856, 11.254], [8.86, 3.444, 13.829], [2.769, 6.59, 10.521], [2.048, 6.092, 9.168], [0.871, 3.502, 14.535], [8.62, 5.064, 6.535], [3.021, 6.167, 7.841], [4.301, 2.018, 12.224], [7.36, 7.088, 11.24], [6.615, 8.569, 10.811], [7.885, 3.888, 12.686], [4.363, 5.05, 12.572], [9.023, 10.306, 15.192], [10.041, 6.722, 11.001], [2.45, 4.68, 5.632], [6.457, 4.384, 7.864], [3.416, 8.642, 6.096], [3.221, 0.674, 7.275], [8.278, 5.89, 9.081], [1.993, 8.897, 6.892], [6.089, 3.212, 6.812], [9.925, 1.433, 12.541], [8.752, 9.887, 7.157], [2.376, 6.126, 6.326], [6.188, 8.374, 7.647], [5.011, 3.895, 5.809], [3.819, 1.617, 9.724], [10.474, 7.555, 15.498], [3.356, 1.223, 11.22], [9.232, 0.253, 5.857], [8.591, 6.168, 10.638], [1.283, 5.027, 14.333], [0.744, 7.982, 7.418], [3.233, 3.182, 7.627], [9.786, 8.64, 7.329], [1.083, 7.499, 8.934], [7.53, 5.58, 7.651], [8.826, 3.444, 6.436], [0.48, 1.343, 7.475], [0.002, 1.269, 5.915], [3.533, 9.895, 5.065], [1.188, 4.807, 9.459], [3.462, 3.5, 6.028], [7.404, 2.807, 5.965], [4.726, 8.61, 7.029], [8.807, 0.345, 8.476], [3.287, 2.171, 5.121], [6.411, 8.606, 15.82], [3.953, 1.818, 8.176], [0.405, 9.937, 10.993], [2.821, 0.724, 5.668], [1.831, 1.66, 11.523], [9.991, 2.781, 5.508], [6.955, 2.659, 12.107], [9.069, 2.975, 7.978], [4.937, 8.036, 15.633], [6.768, 6.92, 7.229], [9.789, 1.638, 8.535], [0.836, 6.633, 6.488], [4.005, 9.057, 12.399], [7.237, 9.408, 6.983], [5.274, 8.188, 11.73], [10.251, 1.885, 10.044], [3.45, 10.094, 11.278], [3.229, 7.18, 5.415], [1.272, 0.677, 5.154], [8.693, 4.693, 11.45], [4.624, 9.95, 13.565], [6.179, 8.482, 9.258], [3.878, 5.57, 19.126], [1.595, 5.261, 12.722], [1.627, 6.963, 18.312], [10.151, 5.541, 22.778], [2.094, 5.547, 22.817], [7.662, 3.799, 21.009], [4.875, 4.829, 15.12], [0.946, 0.292, 22.398], [9.057, 3.918, 17.089], [10.189, 3.791, 20.821], [2.095, 9.041, 22.817], [9.328, 5.58, 19.108], [4.896, 5.553, 22.759], [2.467, 2.181, 17.306], [3.527, 9.046, 21.283], [2.728, 5.575, 17.438], [2.53, 8.889, 17.45], [3.772, 8.723, 19.105], [4.897, 2.052, 22.761], [1.422, 8.038, 15.948], [10.188, 7.293, 20.821], [4.937, 7.298, 20.801], [4.143, 3.984, 16.953], [6.204, 2.056, 18.875], [8.779, 5.549, 21.305], [2.974, 0.309, 17.827], [8.779, 2.049, 21.305], [0.947, 7.294, 22.4], [7.664, 7.301, 21.01], [6.187, 0.301, 22.393], [4.896, 9.05, 22.757], [4.57, 0.984, 14.894], [0.948, 3.793, 22.4], [2.408, 0.293, 20.999], [4.936, 3.796, 20.804], [10.15, 0.963, 15.25], [7.81, 0.216, 14.261], [8.926, 9.028, 19.222], [6.189, 3.8, 22.392], [6.122, 9.36, 18.533], [5.14, 2.992, 14.397], [7.336, 5.551, 22.822], [3.632, 2.307, 19.077], [2.411, 3.796, 21.002], [10.152, 9.049, 22.777], [9.801, 0.284, 18.557], [6.472, 5.293, 18.763], [2.098, 2.042, 22.817], [8.981, 2.017, 19.229], [6.189, 7.301, 22.39], [0.711, 9.355, 18.272], [6.539, 5.136, 16.021], [5.434, 7.292, 18.801], [7.944, 5.546, 17.31], [2.854, 1.633, 15.458], [3.528, 2.046, 21.285], [7.339, 2.052, 22.827], [7.66, 0.302, 21.011], [5.241, 3.709, 18.762], [7.336, 9.052, 22.823], [3.527, 5.548, 21.285], [4.969, 0.509, 18.552], [2.408, 7.296, 20.998], [8.778, 9.052, 21.304], [2.639, 5.324, 15.268], [3.854, 9.219, 15.861], [4.384, 7.046, 16.967], [4.935, 0.299, 20.804], [10.156, 2.043, 22.774], [10.187, 0.289, 20.818], [10.239, 7.491, 18.73], [10.153, 3.564, 18.604], [3.029, 6.16, 12.19], [5.915, 6.541, 12.724], [7.865, 0.78, 12.424], [5.37, 0.936, 16.636], [10.148, 2.306, 14.137], [0.362, 4.816, 11.179], [6.681, 4.846, 13.186], [8.599, 10.149, 16.855], [9.62, 8.78, 14.848], [0.145, 6.175, 14.633], [5.312, 3.39, 12.637], [0.628, 1.736, 17.968], [1.514, 4.09, 17.845], [2.938, 7.875, 12.71], [4.975, 6.895, 14.46], [0.897, 8.151, 10.854], [7.314, 7.387, 17.937], [7.29, 9.008, 17.267]]}, "run_times": ["melt and quench of 2 cells with the learned potential PET-MAD, 64 runs (162 atoms): 2,383 to 5,736 s each on 4 vCPUs (AMD EPYC, Intel Xeon).", "r²SCAN relaxation, 128 runs (162 atoms): 90 to 1,083 s each on 16 vCPUs (AMD EPYC, Intel Xeon).", "HSE06 single point, 4 runs (162 atoms): 473 to 665 s each on 16 vCPUs (AMD EPYC, Intel Xeon)."]}